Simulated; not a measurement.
{"material": "Ag(001) on Ni₂Si(100) (Co₂Si structure)", "family": "metal films on silicides and a germanide", "design": {"metal": "Ag(001)", "substrate": "Ni2Si(100)"}, "interface": "Ag(001) on Ni₂Si(100) (Co₂Si structure)", "metal_structure": "fcc", "model": "A clean film on a clean face, at 0 K. It is strained to a common cell with at least six of its atoms to a layer, and never to a smaller one or a multiple of that, even where the two lattices match, so it usually meets the face at many different sites. The work of adhesion is the work to part them, or twice the metal's surface energy if that is less. The contact angle follows from it by the Young–Dupré equation.", "method": "r²SCAN+rVV10 with PAW at 450 eV, in the DFT code. The learned potential PET-MAD searched for the face's reconstruction and the film's placing, and DFT relaxed the lowest that it found, with the ceramic's lower half held and the film's outer layers rigid. There is no dipole correction. Each material's crystal and surface energy, and an insulator's band edges, were calculated once beforehand, and aren't among this design's timed runs.", "check_against_measurements": {"summary": "No measurement of wetting was found for these crystals, so the values are unchecked. On insulating oxides and halides, the same method's changes were 0.73 J/m² off, against 0.84 for predicting none.", "properties": {}}, "work_of_adhesion_J_per_m2": 2.37, "work_to_part_J_per_m2": 2.37, "work_to_part_before_sides_relax_J_per_m2": 2.58, "work_to_part_by_PET_MAD_J_per_m2": 1.83, "given_back_as_sides_relax_J_per_m2": {"film": 0.13, "ceramic": 0.07}, "contact_angle_degrees": 34, "metal_surface_energy_J_per_m2": 1.29, "ceramic_surface_energy_mean_of_both_faces_J_per_m2": 2.29, "first_layer_above_highest_ceramic_atom_angstrom": 1.8, "first_layer_to_nearest_ceramic_atom": {"Ag–Ni": {"least_angstrom": 2.41, "mean_angstrom": 2.63, "film_atoms": 13, "film_atoms_near_the_least": 11, "near_means_within_angstrom": 0.35}, "Ag–Si": {"least_angstrom": 2.54, "mean_angstrom": 2.91, "film_atoms": 13, "film_atoms_near_the_least": 7, "near_means_within_angstrom": 0.35}}, "in_the_top_angstrom_of_a_cell_of_the_bare_face": "2 Ni and 2 Si", "area_angstrom2": 103.4, "film_principal_strains": [0.0054, -0.0477], "angle_as_laid_between_film_shortest_in_plane_bond_and_face_shortest_repeat_degrees": 10.7, "k_mesh": [3, 3, 1], "crystals": ["Ni₂Si is indexed in Pnma, with a = 4.908 Å, b = 3.693 Å, c = 6.997 Å, as DFT relaxed it. It started from the Crystallography Open Database's entry 2310985, which PET-MAD relaxed first."], "structure_relaxed_by_PET_MAD": {"cell_angstrom": [[7.386, 6.997, 0.0], [-7.386, 6.997, 0.0], [0.0, 0.0, 28.309]], "elements": ["Ni", "Ni", "Ni", "Ni", "Ni", "Ni", "Ni", "Ni", "Si", "Si", "Si", "Si", "Si", "Si", "Si", "Si", "Ni", "Ni", "Ni", "Ni", "Ni", "Ni", "Ni", "Ni", "Ni", "Ni", "Ni", "Ni", "Ni", "Ni", "Ni", "Ni", "Si", "Si", "Si", "Si", "Si", "Si", "Si", "Si", "Ni", "Ni", "Ni", "Ni", "Ni", "Ni", "Ni", "Ni", "Ni", "Ni", "Ni", "Ni", "Ni", "Ni", "Ni", "Ni", "Si", "Si", "Si", "Si", "Si", "Si", "Si", "Si", "Ni", "Ni", "Ni", "Ni", "Ni", "Ni", "Ni", "Ni", "Ni", "Ni", "Ni", "Ni", "Ni", "Ni", "Ni", "Ni", "Si", "Si", "Si", "Si", "Si", "Si", "Si", "Si", "Ni", "Ni", "Ni", "Ni", "Ni", "Ni", "Ni", "Ni", "Ag", "Ag", "Ag", "Ag", "Ag", "Ag", "Ag", "Ag", "Ag", "Ag", "Ag", "Ag", "Ag", "Ag", "Ag", "Ag", "Ag", "Ag", "Ag", "Ag", "Ag", "Ag", "Ag", "Ag", "Ag", "Ag", "Ag", "Ag", "Ag", "Ag", "Ag", "Ag", "Ag", "Ag", "Ag", "Ag", "Ag", "Ag", "Ag", "Ag", "Ag", "Ag", "Ag", "Ag", "Ag", "Ag", "Ag", "Ag", "Ag", "Ag", "Ag", "Ag"], "positions_angstrom": [[-2.773, 9.152, 5.5], [0.921, 2.156, 5.5], [0.921, 9.152, 5.5], [4.614, 9.152, 5.5], [4.614, 6.636, 6.156], [0.921, 6.636, 6.156], [-6.466, 6.636, 6.156], [-2.772, 6.636, 6.156], [-2.772, 11.343, 6.143], [0.921, 4.346, 6.143], [0.921, 11.343, 6.143], [-2.772, 4.346, 6.143], [-0.926, 7.923, 6.118], [-4.619, 7.923, 6.118], [2.767, 7.923, 6.118], [-0.926, 0.926, 6.118], [-0.926, 10.128, 6.807], [2.768, 3.131, 6.807], [2.768, 10.128, 6.807], [-0.926, 3.131, 6.807], [-0.926, 12.535, 7.31], [2.768, 5.539, 7.31], [-4.619, 5.539, 7.31], [-0.926, 5.539, 7.31], [-2.772, 8.48, 7.817], [0.922, 1.484, 7.817], [0.922, 8.48, 7.817], [4.615, 8.48, 7.817], [-2.771, 10.957, 8.434], [0.922, 3.96, 8.434], [0.922, 10.957, 8.434], [-2.771, 3.96, 8.434], [4.614, 6.26, 8.528], [0.921, 6.26, 8.528], [-6.465, 6.26, 8.528], [-2.772, 6.26, 8.528], [-0.924, 9.693, 9.004], [2.769, 2.696, 9.004], [2.769, 9.693, 9.004], [-0.924, 2.696, 9.004], [-0.925, 7.434, 9.233], [-4.618, 7.434, 9.233], [2.768, 7.434, 9.233], [6.461, 7.434, 9.233], [-0.923, 11.942, 9.813], [2.77, 4.945, 9.813], [-4.616, 4.945, 9.813], [-0.923, 4.945, 9.813], [-2.764, 8.989, 10.266], [0.923, 2.006, 10.27], [0.927, 9.003, 10.276], [4.606, 9.011, 10.271], [4.608, 6.529, 10.842], [0.926, 6.538, 10.813], [-6.466, 6.539, 10.817], [-2.768, 6.532, 10.814], [-2.755, 11.244, 10.989], [0.921, 4.265, 11.017], [0.929, 11.257, 11.035], [-2.78, 4.264, 11.05], [-0.898, 7.709, 11.544], [-4.624, 7.72, 11.542], [2.772, 7.724, 11.536], [6.436, 7.734, 11.519], [-0.908, 9.998, 11.671], [2.781, 3.02, 11.629], [2.76, 10.006, 11.708], [-0.93, 3.026, 11.658], [-0.895, 12.528, 12.254], [2.729, 5.516, 12.263], [-4.621, 5.479, 12.222], [-0.922, 5.489, 12.237], [-2.744, 8.358, 12.755], [0.85, 1.38, 12.765], [0.974, 8.408, 12.802], [4.603, 8.452, 12.767], [-2.73, 10.781, 13.202], [0.977, 3.814, 13.242], [0.872, 10.862, 13.285], [-2.8, 3.896, 13.3], [4.609, 6.054, 13.627], [1.006, 6.023, 13.88], [0.821, 13.13, 13.865], [-2.763, 6.083, 14.001], [-0.914, 9.576, 14.015], [2.81, 2.543, 13.905], [2.743, 9.65, 14.038], [-0.933, 2.634, 13.928], [-0.86, 7.308, 13.994], [-4.645, 7.318, 13.926], [2.825, 7.327, 14.142], [6.339, 7.392, 14.2], [-1.013, 11.846, 14.615], [2.909, 4.709, 14.595], [-4.734, 4.916, 14.577], [-0.851, 4.825, 14.554], [8.124, 17.826, 16.314], [2.846, 13.959, 16.501], [0.052, 13.517, 16.475], [5.044, 17.238, 16.272], [2.218, 16.706, 16.418], [-0.656, 16.212, 16.429], [-3.52, 15.617, 16.28], [4.547, 19.979, 16.341], [1.53, 19.463, 16.567], [-1.177, 18.872, 16.963], [3.551, 11.265, 16.772], [0.973, 22.09, 15.972], [5.611, 14.505, 16.437], [2.17, 9.647, 18.578], [4.499, 13.002, 18.765], [1.658, 12.379, 18.644], [6.787, 16.192, 18.454], [3.974, 15.679, 18.565], [1.134, 15.089, 18.595], [-1.706, 14.522, 18.559], [6.233, 18.842, 18.535], [3.429, 18.353, 18.545], [0.625, 17.76, 18.695], [-2.315, 17.149, 18.752], [2.882, 21.032, 18.554], [0.061, 20.57, 18.704], [7.949, 17.786, 20.771], [2.835, 14.018, 20.771], [-0.006, 13.48, 20.771], [5.108, 17.247, 20.771], [2.267, 16.709, 20.771], [-0.574, 16.171, 20.771], [-3.415, 15.633, 20.771], [4.54, 19.938, 20.771], [1.699, 19.4, 20.771], [-1.142, 18.862, 20.771], [3.403, 11.327, 20.771], [1.13, 22.091, 20.771], [5.676, 14.556, 20.771], [2.267, 9.712, 22.808], [4.54, 12.942, 22.808], [1.699, 12.404, 22.808], [6.812, 16.171, 22.808], [3.971, 15.633, 22.808], [1.13, 15.094, 22.808], [-1.71, 14.556, 22.808], [6.244, 18.862, 22.808], [3.403, 18.324, 22.808], [0.562, 17.786, 22.808], [-2.279, 17.247, 22.808], [2.835, 21.015, 22.808], [-0.006, 20.476, 22.808]]}, "structure_relaxed_by_DFT": {"cell_angstrom": [[7.386, 6.997, 0.0], [-7.386, 6.997, 0.0], [0.0, 0.0, 28.309]], "elements": ["Ni", "Ni", "Ni", "Ni", "Ni", "Ni", "Ni", "Ni", "Si", "Si", "Si", "Si", "Si", "Si", "Si", "Si", "Ni", "Ni", "Ni", "Ni", "Ni", "Ni", "Ni", "Ni", "Ni", "Ni", "Ni", "Ni", "Ni", "Ni", "Ni", "Ni", "Si", "Si", "Si", "Si", "Si", "Si", "Si", "Si", "Ni", "Ni", "Ni", "Ni", "Ni", "Ni", "Ni", "Ni", "Ni", "Ni", "Ni", "Ni", "Ni", "Ni", "Ni", "Ni", "Si", "Si", "Si", "Si", "Si", "Si", "Si", "Si", "Ni", "Ni", "Ni", "Ni", "Ni", "Ni", "Ni", "Ni", "Ni", "Ni", "Ni", "Ni", "Ni", "Ni", "Ni", "Ni", "Si", "Si", "Si", "Si", "Si", "Si", "Si", "Si", "Ni", "Ni", "Ni", "Ni", "Ni", "Ni", "Ni", "Ni", "Ag", "Ag", "Ag", "Ag", "Ag", "Ag", "Ag", "Ag", "Ag", "Ag", "Ag", "Ag", "Ag", "Ag", "Ag", "Ag", "Ag", "Ag", "Ag", "Ag", "Ag", "Ag", "Ag", "Ag", "Ag", "Ag", "Ag", "Ag", "Ag", "Ag", "Ag", "Ag", "Ag", "Ag", "Ag", "Ag", "Ag", "Ag", "Ag", "Ag", "Ag", "Ag", "Ag", "Ag", "Ag", "Ag", "Ag", "Ag", "Ag", "Ag", "Ag", "Ag"], "positions_angstrom": [[-2.773, 9.152, 5.5], [0.921, 2.156, 5.5], [0.921, 9.152, 5.5], [4.614, 9.152, 5.5], [4.614, 6.636, 6.156], [0.921, 6.636, 6.156], [-6.466, 6.636, 6.156], [-2.772, 6.636, 6.156], [-2.772, 11.343, 6.143], [0.921, 4.346, 6.143], [0.921, 11.343, 6.143], [-2.772, 4.346, 6.143], [-0.926, 7.923, 6.118], [-4.619, 7.923, 6.118], [2.767, 7.923, 6.118], [-0.926, 0.926, 6.118], [-0.926, 10.128, 6.807], [2.768, 3.131, 6.807], [2.768, 10.128, 6.807], [-0.926, 3.131, 6.807], [-0.926, 12.535, 7.31], [2.768, 5.539, 7.31], [-4.619, 5.539, 7.31], [-0.926, 5.539, 7.31], [-2.772, 8.48, 7.817], [0.922, 1.484, 7.817], [0.922, 8.48, 7.817], [4.615, 8.48, 7.817], [-2.771, 10.957, 8.434], [0.922, 3.96, 8.434], [0.922, 10.957, 8.434], [-2.771, 3.96, 8.434], [4.614, 6.26, 8.528], [0.921, 6.26, 8.528], [-6.465, 6.26, 8.528], [-2.772, 6.26, 8.528], [-0.924, 9.693, 9.004], [2.769, 2.696, 9.004], [2.769, 9.693, 9.004], [-0.924, 2.696, 9.004], [-0.925, 7.434, 9.233], [-4.618, 7.434, 9.233], [2.768, 7.434, 9.233], [6.461, 7.434, 9.233], [-0.923, 11.942, 9.813], [2.77, 4.945, 9.813], [-4.616, 4.945, 9.813], [-0.923, 4.945, 9.813], [-2.76, 9.049, 10.283], [0.921, 2.064, 10.283], [0.928, 9.065, 10.29], [4.608, 9.07, 10.286], [4.615, 6.561, 10.816], [0.93, 6.566, 10.798], [-6.464, 6.566, 10.793], [-2.766, 6.563, 10.794], [-2.757, 11.298, 11.028], [0.919, 4.315, 11.05], [0.931, 11.312, 11.084], [-2.779, 4.32, 11.078], [-0.898, 7.756, 11.516], [-4.618, 7.759, 11.518], [2.774, 7.771, 11.494], [6.45, 7.781, 11.48], [-0.905, 10.05, 11.665], [2.778, 3.063, 11.622], [2.768, 10.051, 11.701], [-0.93, 3.069, 11.657], [-0.894, 12.596, 12.262], [2.753, 5.579, 12.261], [-4.619, 5.55, 12.222], [-0.92, 5.559, 12.231], [-2.744, 8.354, 12.745], [0.873, 1.367, 12.752], [0.973, 8.39, 12.778], [4.61, 8.406, 12.76], [-2.735, 10.802, 13.2], [0.969, 3.827, 13.233], [0.896, 10.856, 13.292], [-2.781, 3.896, 13.283], [4.615, 6.06, 13.684], [0.999, 6.028, 13.861], [0.858, 13.099, 13.863], [-2.751, 6.088, 13.951], [-0.914, 9.601, 13.964], [2.815, 2.572, 13.868], [2.769, 9.64, 13.985], [-0.931, 2.625, 13.898], [-0.858, 7.334, 14.014], [-4.633, 7.34, 13.964], [2.813, 7.337, 14.139], [6.392, 7.382, 14.161], [-0.994, 11.838, 14.611], [2.891, 4.719, 14.583], [-4.683, 4.897, 14.551], [-0.855, 4.815, 14.523], [8.132, 17.827, 16.282], [2.83, 13.956, 16.494], [0.043, 13.522, 16.442], [5.004, 17.224, 16.199], [2.166, 16.702, 16.367], [-0.713, 16.188, 16.396], [-3.58, 15.61, 16.276], [4.544, 19.982, 16.305], [1.508, 19.466, 16.521], [-1.186, 18.853, 16.907], [3.54, 11.261, 16.754], [0.956, 22.091, 15.974], [5.591, 14.486, 16.419], [2.154, 9.632, 18.524], [4.493, 12.999, 18.699], [1.65, 12.368, 18.586], [6.765, 16.193, 18.385], [3.952, 15.68, 18.508], [1.123, 15.083, 18.552], [-1.717, 14.507, 18.503], [6.222, 18.832, 18.46], [3.418, 18.344, 18.471], [0.617, 17.756, 18.622], [-2.31, 17.139, 18.691], [2.863, 21.016, 18.489], [0.036, 20.572, 18.632], [7.941, 17.78, 20.673], [2.827, 14.012, 20.673], [-0.014, 13.474, 20.673], [5.1, 17.241, 20.673], [2.259, 16.703, 20.673], [-0.582, 16.165, 20.673], [-3.423, 15.627, 20.673], [4.532, 19.932, 20.673], [1.691, 19.394, 20.673], [-1.15, 18.856, 20.673], [3.395, 11.321, 20.673], [1.123, 22.085, 20.673], [5.668, 14.55, 20.673], [2.259, 9.706, 22.71], [4.532, 12.936, 22.71], [1.691, 12.398, 22.71], [6.805, 16.165, 22.71], [3.964, 15.627, 22.71], [1.123, 15.088, 22.71], [-1.718, 14.55, 22.71], [6.236, 18.856, 22.71], [3.396, 18.318, 22.71], [0.554, 17.78, 22.71], [-2.286, 17.241, 22.71], [2.827, 21.009, 22.71], [-0.014, 20.47, 22.71]]}, "run_times": ["search of a film's placings with PET-MAD (148 atoms): 65 s on 16 vCPUs (AMD EPYC).", "r²SCAN+rVV10 relaxation of a slab, 5 runs (52 to 148 atoms): 29 to 975 s each on 16 vCPUs (AMD EPYC, Intel Xeon)."]}